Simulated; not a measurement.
{"material": "amorphous SiO₂/largely crystalline HfO₂ with an oxide layer of 75% Ac and 25% Y", "family": "dipole layers between amorphous silica and largely crystalline hafnia", "design": {"dopant": "Y", "codopant": "Ac", "share": 75}, "added_cations_1e14_per_cm2": {"Ac": 5.44, "Y": 1.81}, "method": "Learned potentials made this structure. NEP89 quenched the two films, and PET-MAD relaxed them, and then, with every mass set to 25 u, melted the middle of the stack at 5000 K, held it at 3200 K for 4.5 ps, cooled it to 1400 K in 9 ps and then to 100 K, and relaxed it. r²SCAN at 500 eV (PAW, Γ point, dipole correction) then relaxed it for up to 12 steps, towards 0.12 eV/Å. Atoms tagged 0 stayed where the potentials put them, and those tagged 2 moved as one body. The undoped stacks' and crystalline oxides' values were calculated beforehand in the DFT code, with the same PAW files. A threshold shift is the vacuum step of a blank, which is the same stack with a layer of HfO₂, less this stack's.", "check_against_measurements": "This method missed its check: for six elements, differences between mean shifts were 0.32 V off, where 0.25 was allowed and predicting no change gives 0.44. That supports a large change's direction, and not its size. The other quantities are unchecked. No measured shift was compared for Ac. Measured with Y alone, in other stacks: −0.14 V for 0.1 nm of its oxide, and −0.22 V for 0.7 nm (Zheng et al., IEEE Transactions on Electron Devices, 2022).", "limits": "There is no silicon channel, gate metal or fixed charge, and the layer was put at the interface by hand. The potentials have no explicit long-range electrostatics. PET-MAD's energies favour large dipoles more than r²SCAN's do, so it probably exaggerates differences between layers. The slab's free faces can set its gap. The melt's height is fixed by an assumed volume for each oxide, which the added thickness mostly repeats.", "note": "This is one small glass. Its step scatters from glass to glass by 0.6 to 1.2 V, depending on the layer, so only the mean of many is a prediction. A state's shares are as the DFT code divides it among the atoms, and another division would give other shares.", "zero_of_the_shifts": "The blank only adds HfO₂ to HfO₂, which should shift nothing, yet its vacuum step lies 0.26 ± 0.05 V from that of the stack with no layer, for an unknown cause. So the zero of these shifts is unsure by about that much, and those from the blank were mostly more negative than the measured ones.", "threshold_shift_of_all_cells_V": {"mean": -0.555, "standard_error": 0.07, "cells": 128, "mean_from_the_stack_with_no_layer": -0.291}, "r2SCAN": {"vacuum_step_hafnia_less_silica_eV": -0.287, "slab_gap_eV": 4.263, "highest_filled_state_shares": {"O": 0.94, "Si": 0.0, "Hf": 0.03, "Ac": 0.02, "Y": 0.0}, "lowest_empty_state_shares": {"O": 0.43, "Si": 0.01, "Hf": 0.54, "Ac": 0.01, "Y": 0.0}, "threshold_shift_V": -0.943, "largest_force_left_eV_per_angstrom": 0.077, "dopants": {"Ac": {"effective_coordination_number": 5.94, "oxygen_bond_angstrom": 2.531, "share_of_its_oxygens_on_Si": 0.31, "share_of_its_oxygens_on_Hf": 0.69}, "Y": {"effective_coordination_number": 5.56, "oxygen_bond_angstrom": 2.231, "share_of_its_oxygens_on_Si": 0.27, "share_of_its_oxygens_on_Hf": 0.64}}, "Si_O_Si_bridges": 44, "oxygens_on_one_Si": 8, "O_O_bonds": 0}, "structure_from_the_learned_potentials": {"cell_angstrom": [10.5, 10.5, 30.0], "elements": "O Si O O Si Si O O O O O Si O Si O Si O O Si O O O O Si Si O Si O Si O Si O O O Si Si O O Si O O O Si O Si O Si Si Si O O O Si Si O O O Si O O O O O O O Si O O O O O O O O O Hf Hf O O O O O O O O Hf O O O O O O O Hf O O O O O O Hf Hf O O O O Hf O Hf Hf O O O Hf Hf O O O O Hf O O O Hf O Hf O O O Hf Hf Hf O Hf O Hf O Hf Hf Hf Hf O O Hf O Ac O Ac O Ac O Y O O O Ac O Y Ac Ac O O O O", "tags": "10000011001001100010110110111100101010111001000100110000111000100000101021221112222212211222121221111221111112211112122111212222222222111122111111111111111111111111", "positions_angstrom": [[8.617, 9.154, 9.821], [5.124, 1.172, 6.442], [5.323, 3.706, 8.78], [8.865, 1.651, 6.145], [7.66, 2.62, 6.664], [10.136, 1.412, 7.115], [7.626, 1.805, 12.932], [3.62, 0.379, 10.715], [8.237, 4.099, 6.411], [4.528, 6.225, 8.786], [0.013, 9.12, 13.05], [8.641, 9.618, 8.272], [7.549, 8.554, 5.42], [3.265, 1.011, 12.213], [1.863, 0.293, 12.627], [0.167, 6.698, 8.806], [8.772, 8.165, 7.57], [3.753, 8.69, 9.247], [2.782, 9.952, 9.645], [9.89, 0.076, 7.993], [1.361, 4.736, 11.741], [4.376, 0.555, 13.257], [0.75, 8.021, 8.01], [10.42, 9.971, 14.544], [1.412, 9.289, 12.176], [2.434, 0.303, 8.306], [7.444, 8.78, 10.863], [7.574, 7.881, 12.172], [2.162, 3.494, 11.028], [3.217, 4.212, 10.065], [5.025, 7.752, 8.83], [9.002, 6.321, 5.601], [6.313, 2.019, 10.546], [10.246, 2.674, 8.144], [8.18, 1.537, 14.472], [6.013, 2.256, 8.977], [9.657, 0.869, 14.245], [3.163, 4.462, 7.383], [10.023, 2.731, 9.822], [9.837, 5.772, 12.793], [7.055, 10.278, 11.406], [3.552, 1.296, 6.062], [1.809, 5.321, 7.08], [2.399, 8.107, 12.667], [9.44, 5.14, 6.63], [1.423, 5.681, 8.633], [2.34, 0.419, 6.696], [10.344, 5.367, 11.349], [8.935, 7.883, 5.961], [7.305, 10.165, 7.547], [1.507, 9.375, 10.52], [8.255, 2.817, 15.454], [4.047, 4.688, 8.775], [1.264, 8.144, 6.461], [5.156, 1.198, 8.08], [0.493, 4.634, 6.36], [6.145, 8.098, 10.016], [7.555, 1.344, 11.376], [8.957, 1.675, 10.539], [9.471, 5.82, 8.107], [0.996, 1.225, 6.29], [10.416, 8.448, 5.557], [9.629, 4.198, 10.443], [2.024, 6.709, 6.214], [6.22, 2.295, 5.952], [6.49, 9.203, 6.499], [7.465, 2.416, 8.268], [5.609, 8.139, 7.355], [10.407, 6.725, 10.408], [2.268, 9.375, 6.173], [1.062, 2.502, 10.356], [5.518, 10.246, 5.764], [4.393, 5.108, 24.53], [0.623, 7.995, 20.764], [6.878, 10.357, 22.762], [8.353, 3.357, 24.149], [4.971, 8.476, 19.323], [9.205, 0.479, 17.685], [5.367, 8.849, 14.666], [1.628, 3.354, 22.763], [4.395, 8.606, 24.526], [6.875, 3.358, 22.767], [9.6, 3.366, 22.562], [4.396, 1.607, 24.527], [5.464, 2.025, 17.134], [5.763, 5.108, 23.057], [4.353, 10.359, 22.57], [9.688, 7.18, 18.219], [6.242, 1.784, 20.945], [1.628, 6.854, 22.766], [1.953, 1.602, 24.577], [9.648, 1.609, 24.515], [3.172, 8.669, 20.494], [0.514, 5.104, 23.048], [1.323, 9.976, 15.328], [7.207, 8.608, 24.578], [1.952, 5.102, 24.578], [8.876, 5.107, 20.146], [8.558, 8.808, 19.871], [4.104, 10.446, 18.936], [10.367, 1.583, 18.988], [0.517, 8.603, 23.046], [4.349, 6.859, 22.571], [6.645, 7.049, 18.906], [1.419, 5.081, 21.042], [1.052, 1.613, 20.905], [5.178, 1.776, 19.156], [5.976, 8.918, 20.912], [5.237, 7.1, 15.775], [0.518, 1.603, 23.046], [7.208, 1.606, 24.577], [1.169, 3.194, 18.818], [3.571, 1.786, 20.491], [5.773, 5.301, 19.083], [2.262, 3.322, 20.45], [1.953, 8.605, 24.577], [8.914, 1.823, 20.354], [6.877, 6.857, 22.767], [1.63, 10.354, 22.76], [3.105, 5.347, 17.598], [3.06, 7.107, 16.404], [1.67, 6.327, 18.688], [9.646, 5.109, 24.523], [7.801, 3.517, 20.734], [9.648, 8.605, 24.518], [8.354, 6.855, 24.15], [4.348, 3.362, 22.572], [9.6, 6.858, 22.561], [7.206, 5.107, 24.58], [3.098, 3.353, 24.156], [8.354, 10.355, 24.147], [5.765, 1.606, 23.055], [9.604, 10.358, 22.561], [3.1, 10.353, 24.153], [5.326, 8.676, 17.252], [7.654, 1.902, 17.268], [4.117, 6.568, 19.458], [2.32, 6.836, 20.587], [3.1, 6.853, 24.156], [5.766, 8.607, 23.055], [2.553, 0.075, 20.391], [6.783, 3.401, 18.89], [6.184, 4.891, 20.982], [9.361, 7.113, 20.223], [6.772, 0.47, 18.671], [7.87, 8.793, 17.384], [5.069, 5.444, 17.077], [4.822, 8.33, 12.571], [7.207, 0.6, 15.458], [1.972, 5.967, 14.201], [4.434, 6.457, 14.011], [7.674, 0.007, 20.697], [1.254, 10.47, 18.88], [9.209, 2.967, 17.968], [7.258, 6.974, 15.591], [10.201, 4.946, 17.345], [0.094, 6.592, 15.446], [8.838, 7.254, 14.086], [4.694, 0.297, 15.701], [1.119, 8.514, 17.236], [2.987, 2.624, 12.126], [3.861, 3.982, 19.119], [1.948, 4.546, 16.253], [9.408, 9.009, 15.382]]}, "structure_after_r2SCAN": {"cell_angstrom": [10.5, 10.5, 30.0], "elements": "O Si O O Si Si O O O O O Si O Si O Si O O Si O O O O Si Si O Si O Si O Si O O O Si Si O O Si O O O Si O Si O Si Si Si O O O Si Si O O O Si O O O O O O O Si O O O O O O O O O Hf Hf O O O O O O O O Hf O O O O O O O Hf O O O O O O Hf Hf O O O O Hf O Hf Hf O O O Hf Hf O O O O Hf O O O Hf O Hf O O O Hf Hf Hf O Hf O Hf O Hf Hf Hf Hf O O Hf O Ac O Ac O Ac O Y O O O Ac O Y Ac Ac O O O O", "tags": "10000011001001100010110110111100101010111001000100110000111000100000101021221112222212211222121221111221111112211112122111212222222222111122111111111111111111111111", "positions_angstrom": [[8.644, 9.163, 9.81], [5.124, 1.172, 6.442], [5.323, 3.706, 8.78], [8.865, 1.651, 6.145], [7.66, 2.62, 6.664], [10.136, 1.412, 7.115], [7.552, 1.93, 12.827], [3.591, 0.374, 10.686], [8.237, 4.099, 6.411], [4.528, 6.225, 8.786], [-0.132, 9.25, 12.856], [8.641, 9.618, 8.272], [7.549, 8.554, 5.42], [3.168, 1.052, 12.156], [1.706, 0.42, 12.448], [0.167, 6.698, 8.806], [8.772, 8.165, 7.57], [3.753, 8.69, 9.247], [2.759, 9.94, 9.63], [9.89, 0.076, 7.993], [1.285, 4.752, 11.656], [4.232, 0.549, 13.21], [0.75, 8.021, 8.01], [10.309, 10.089, 14.354], [1.301, 9.382, 12.063], [2.434, 0.303, 8.306], [7.455, 8.788, 10.829], [7.564, 7.874, 12.104], [2.118, 3.518, 10.985], [3.193, 4.235, 10.043], [5.025, 7.752, 8.83], [9.002, 6.321, 5.601], [6.281, 2.007, 10.525], [10.246, 2.674, 8.144], [8.092, 1.668, 14.364], [6.013, 2.256, 8.977], [9.566, 1.002, 14.1], [3.163, 4.462, 7.383], [10.001, 2.716, 9.809], [9.675, 5.703, 12.714], [7.061, 10.287, 11.367], [3.552, 1.296, 6.062], [1.809, 5.321, 7.08], [2.308, 8.237, 12.572], [9.44, 5.14, 6.63], [1.423, 5.681, 8.633], [2.34, 0.419, 6.696], [10.249, 5.344, 11.303], [8.935, 7.883, 5.961], [7.305, 10.165, 7.547], [1.427, 9.405, 10.404], [8.198, 2.983, 15.293], [4.047, 4.688, 8.775], [1.264, 8.144, 6.461], [5.156, 1.198, 8.08], [0.493, 4.634, 6.36], [6.161, 8.129, 9.958], [7.538, 1.354, 11.336], [8.94, 1.646, 10.486], [9.471, 5.82, 8.107], [0.996, 1.225, 6.29], [10.416, 8.448, 5.557], [9.567, 4.18, 10.372], [2.024, 6.709, 6.214], [6.22, 2.295, 5.952], [6.49, 9.203, 6.499], [7.465, 2.416, 8.268], [5.609, 8.139, 7.355], [10.366, 6.724, 10.388], [2.268, 9.375, 6.173], [1.044, 2.504, 10.317], [5.518, 10.246, 5.764], [4.229, 5.228, 24.219], [0.447, 8.093, 20.421], [6.713, 10.476, 22.451], [8.188, 3.477, 23.838], [4.797, 8.562, 19.072], [8.997, 0.646, 17.452], [5.387, 8.925, 14.551], [1.463, 3.474, 22.452], [4.231, 8.726, 24.216], [6.71, 3.478, 22.456], [9.436, 3.485, 22.251], [4.231, 1.726, 24.216], [5.244, 2.177, 16.898], [5.598, 5.228, 22.746], [4.188, 10.479, 22.259], [9.5, 7.228, 17.927], [6.055, 1.892, 20.668], [1.463, 6.973, 22.455], [1.789, 1.722, 24.266], [9.483, 1.729, 24.204], [2.981, 8.77, 20.174], [0.35, 5.224, 22.738], [1.229, 10.092, 15.102], [7.043, 8.728, 24.267], [1.788, 5.221, 24.268], [8.659, 5.223, 19.894], [8.4, 8.931, 19.582], [3.917, 10.562, 18.615], [10.176, 1.709, 18.723], [0.353, 8.723, 22.735], [4.185, 6.979, 22.26], [6.488, 7.163, 18.704], [1.235, 5.187, 20.738], [0.862, 1.721, 20.603], [4.967, 1.929, 18.912], [5.806, 9.04, 20.639], [5.184, 7.13, 15.546], [0.353, 1.723, 22.735], [7.044, 1.726, 24.266], [1.01, 3.286, 18.5], [3.365, 1.874, 20.22], [5.621, 5.423, 18.823], [2.077, 3.425, 20.14], [1.789, 8.725, 24.266], [8.737, 1.913, 20.133], [6.712, 6.976, 22.456], [1.466, 10.474, 22.45], [2.978, 5.4, 17.31], [2.986, 7.122, 16.114], [1.518, 6.376, 18.369], [9.482, 5.229, 24.212], [7.64, 3.612, 20.442], [9.483, 8.725, 24.207], [8.189, 6.975, 23.839], [4.183, 3.482, 22.261], [9.436, 6.978, 22.25], [7.041, 5.226, 24.269], [2.934, 3.473, 23.845], [8.19, 10.475, 23.836], [5.6, 1.726, 22.744], [9.439, 10.477, 22.25], [2.936, 10.473, 23.842], [5.151, 8.704, 17.047], [7.444, 2.059, 17.069], [3.951, 6.653, 19.182], [2.128, 6.935, 20.26], [2.935, 6.973, 23.845], [5.601, 8.727, 22.744], [2.347, 0.17, 20.038], [6.572, 3.497, 18.636], [6.003, 4.989, 20.71], [9.164, 7.211, 19.901], [6.551, 0.579, 18.392], [7.713, 8.959, 17.127], [4.964, 5.473, 16.831], [4.782, 8.536, 12.45], [7.091, 0.757, 15.308], [1.991, 6.031, 13.986], [4.422, 6.553, 13.773], [7.491, 0.116, 20.388], [1.073, 10.605, 18.535], [8.97, 3.125, 17.847], [7.209, 6.968, 15.434], [10.044, 4.986, 16.975], [0.08, 6.731, 15.216], [8.773, 7.286, 13.967], [4.455, 0.291, 15.706], [0.949, 8.522, 16.951], [2.974, 2.672, 12.064], [3.692, 4.055, 18.873], [1.87, 4.562, 15.964], [9.31, 9.114, 15.189]]}, "run_times": ["melt and quench of 2 cells with the learned potential PET-MAD, 64 runs (164 atoms): 2,298 to 8,428 s each on 4 vCPUs (AMD EPYC, Intel Xeon).", "r²SCAN relaxation, 128 runs (164 atoms): 363 to 3,059 s each on 16 vCPUs (AMD EPYC, Intel Xeon).", "HSE06 single point, 4 runs (164 atoms): 1,008 to 1,417 s each on 16 vCPUs (AMD EPYC, Intel Xeon)."]}